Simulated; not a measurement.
{"material": "amorphous Mg₂Y₂O₅ on monolayer WSe₂", "family": "amorphous insulators on monolayer channels", "design": {"channel": "WSe2", "host": "Mg", "guest": "Y", "share": 0.5, "nitrogen": 0}, "what": "one cell of amorphous Mg₂Y₂O₅", "formula": "Mg24Y24O60", "method": "Quenched from the melt with the learned potential PET-MAD, which also gave the vibrations, and relaxed with its cell in r²SCAN (our DFT code). The gap with vibrations is from one snapshot, so its difference from the gap at rest is noisy. A gap is at Γ. It passes over one filled level for every 20 anions, and up to as many empty ones that are spread over fewer than ten atoms. The optical permittivity is from r²SCAN in VASP.", "check_against_measurements": {"summary": "This method failed its check, against 20 barriers for holes by photoemission on MoS₂ and WS₂ of one or more layers. A change of insulator was 1.31 eV off (root mean square), where 0.5 was allowed and predicting no change gives 1.28. The values were 1.0 eV off, and the worst, one each of TiO₂ and ZnO, 2.5 eV. Three changes of channel on silica were 0.95 eV off, against 0.57. Six conduction edges by internal photoemission were from 0.4 eV too low to 1.4 eV too high. These figures are from before hydrogen was tethered to the anions in the melt. The channel's gap, which the barrier for electrons subtracts, is unchecked, as are the density, the permittivity and the bonds.", "properties": {}}, "caveats": ["By our own rule, a cell is partly crystallised if its cations' strongest Bragg peak is over half a perfect crystal's. Glassy ones have 0.15 to 0.4 of it, and some lie between.", "The hybrid's gaps of these glasses can miss those of real films by about 2 eV either way. Silica's is 9.9 eV against a measured 8.9 (Afanas'ev and Stesmans, 2000)."], "quench_ps": 14.1, "partly_crystallised": false, "density_g_cm3": 4.134, "optical_permittivity_zz": 3.398, "gap_ev": {"r2scan": 4.045, "hse06": 4.994, "dielectric_dependent_pbe0": 6.123, "dielectric_dependent_pbe0_with_vibrations": 5.782}, "cations": {"Mg": {"anions_around": 4.208, "median_bond_angstrom": 1.999}, "Y": {"anions_around": 6.083, "median_bond_angstrom": 2.284}}, "largest_force_left_ev_angstrom": 0.018, "structure_from_learned_potential": {"lattice_angstrom": [[11.367, 0.0, 0.0], [0.0, 11.367, 0.0], [0.0, 0.0, 11.367]], "sites_fractional": [["O", 0.6501, 0.63, 0.0154], ["O", 0.2314, 0.7851, 0.249], ["Mg", 0.9898, 0.3857, 0.5646], ["O", 0.4584, 0.8304, 0.144], ["O", 0.7147, 0.6645, 0.2627], ["Y", 0.3885, 0.0482, 0.9056], ["O", 0.9616, 0.6118, 0.3785], ["Y", 0.6457, 0.476, 0.1305], ["O", 0.7173, 0.4283, 0.313], ["Mg", 0.2794, 0.1283, 0.6682], ["O", 0.0502, 0.3276, 0.4129], ["Y", 0.7981, 0.2221, 0.7277], ["O", 0.611, 0.6815, 0.7419], ["Y", 0.5323, 0.563, 0.8696], ["O", 0.4552, 0.974, 0.3546], ["Y", 0.8072, 0.9787, 0.2423], ["O", 0.1931, 0.5327, 0.5828], ["Y", 0.5975, 0.5761, 0.4021], ["Y", 0.2374, 0.1926, 0.157], ["O", 0.4867, 0.5086, 0.2349], ["O", 0.3855, 0.4474, 0.7788], ["O", 0.5572, 0.9483, 0.8698], ["Y", 0.0483, 0.666, 0.5499], ["Mg", 0.4861, 0.0035, 0.1837], ["Y", 0.2808, 0.7913, 0.0557], ["Mg", 0.0693, 0.1393, 0.5361], ["O", 0.9272, 0.9028, 0.8655], ["Y", 0.1153, 0.2851, 0.8397], ["Y", 0.1387, 0.9514, 0.3459], ["O", 0.9871, 0.0617, 0.4025], ["Mg", 0.1143, 0.4012, 0.275], ["Mg", 0.5753, 0.8948, 0.4556], ["Y", 0.0593, 0.6938, 0.2236], ["Mg", 0.6242, 0.2838, 0.9281], ["Mg", 0.9914, 0.0281, 0.7629], ["O", 0.8994, 0.0924, 0.6359], ["O", 0.3988, 0.4766, 0.4684], ["O", 0.7106, 0.3042, 0.0796], ["O", 0.0262, 0.1294, 0.9033], ["Mg", 0.6192, 0.7561, 0.1339], ["O", 0.2796, 0.3406, 0.285], ["O", 0.5306, 0.2318, 0.3394], ["Y", 0.2299, 0.8704, 0.7003], ["Mg", 0.8257, 0.7466, 0.386], ["O", 0.9127, 0.3399, 0.8527], ["O", 0.242, 0.9127, 0.9156], ["O", 0.8544, 0.6513, 0.8234], ["Mg", 0.886, 0.9727, 0.5111], ["Mg", 0.6512, 0.2043, 0.2091], ["O", 0.118, 0.7163, 0.7406], ["Mg", 0.38, 0.3139, 0.9014], ["O", 0.3655, 0.7192, 0.7152], ["O", 0.3741, 0.2308, 0.565], ["Mg", 0.4407, 0.3759, 0.3348], ["O", 0.1621, 0.0169, 0.1665], ["O", 0.7485, 0.9019, 0.4239], ["O", 0.9581, 0.8429, 0.3008], ["O", 0.0544, 0.769, 0.048], ["Y", 0.337, 0.4825, 0.1094], ["Mg", 0.9671, 0.7711, 0.7748], ["O", 0.6505, 0.4123, 0.7939], ["Y", 0.0446, 0.965, 0.0157], ["O", 0.9265, 0.8212, 0.6058], ["O", 0.5038, 0.206, 0.8304], ["Y", 0.7011, 0.279, 0.4496], ["O", 0.9493, 0.53, 0.6454], ["Mg", 0.4016, 0.126, 0.4213], ["Mg", 0.3918, 0.8165, 0.3063], ["O", 0.2054, 0.7901, 0.5081], ["Y", 0.2394, 0.5794, 0.8002], ["Y", 0.7503, 0.5139, 0.653], ["O", 0.5986, 0.9125, 0.6248], ["O", 0.4846, 0.7367, 0.4267], ["Mg", 0.0498, 0.4616, 0.0589], ["O", 0.2488, 0.3338, 0.019], ["Mg", 0.5587, 0.0601, 0.715], ["Mg", 0.499, 0.8311, 0.746], ["O", 0.7883, 0.1735, 0.312], ["Mg", 0.951, 0.5064, 0.8148], ["O", 0.9187, 0.0673, 0.1203], ["Mg", 0.688, 0.9933, 0.9801], ["O", 0.1338, 0.0291, 0.6599], ["O", 0.7528, 0.8559, 0.0804], ["O", 0.0253, 0.3054, 0.1571], ["O", 0.6436, 0.048, 0.1452], ["Y", 0.3439, 0.6509, 0.5346], ["O", 0.2256, 0.1107, 0.4187], ["O", 0.6353, 0.1872, 0.619], ["Y", 0.8807, 0.2223, 0.0178], ["O", 0.615, 0.4374, 0.5404], ["O", 0.2765, 0.1899, 0.8282], ["O", 0.4995, 0.4096, 0.0028], ["O", 0.7374, 0.6597, 0.5187], ["Y", 0.7379, 0.7931, 0.6556], ["O", 0.0997, 0.4833, 0.8931], ["O", 0.3855, 0.9906, 0.7073], ["Mg", 0.9589, 0.2047, 0.301], ["O", 0.1157, 0.2817, 0.6401], ["O", 0.9106, 0.5586, 0.1181], ["Mg", 0.8462, 0.5337, 0.2791], ["O", 0.3403, 0.6254, 0.9716], ["O", 0.7437, 0.1434, 0.8987], ["O", 0.3921, 0.1113, 0.0892], ["Y", 0.8482, 0.7098, 0.0061], ["O", 0.8287, 0.3429, 0.5805], ["Y", 0.2413, 0.3571, 0.5013], ["Y", 0.5055, 0.3345, 0.6648], ["O", 0.1588, 0.5317, 0.1745]]}, "structure_after_r2scan": {"lattice_angstrom": [[11.629, -0.144, -0.31], [-0.144, 11.429, -0.008], [-0.31, -0.008, 11.122]], "sites_fractional": [["O", 0.6227, 0.6207, 0.0375], ["O", 0.229, 0.7985, 0.2473], ["Mg", 0.9851, 0.3837, 0.5547], ["O", 0.4575, 0.8252, 0.1565], ["O", 0.7091, 0.68, 0.2809], ["Y", 0.3938, 0.0479, 0.9041], ["O", 0.9554, 0.6455, 0.3691], ["Y", 0.6198, 0.4612, 0.1412], ["O", 0.7221, 0.4427, 0.3172], ["Mg", 0.2829, 0.128, 0.6686], ["O", 0.0485, 0.328, 0.4049], ["Y", 0.8054, 0.2052, 0.7237], ["O", 0.6501, 0.7033, 0.807], ["Y", 0.5152, 0.5663, 0.8709], ["O", 0.4785, 0.9705, 0.3693], ["Y", 0.8021, 0.9732, 0.2353], ["O", 0.1929, 0.5352, 0.5832], ["Y", 0.5995, 0.5824, 0.4094], ["Y", 0.2619, 0.1784, 0.1681], ["O", 0.476, 0.5054, 0.248], ["O", 0.3764, 0.4413, 0.7719], ["O", 0.5515, 0.9545, 0.8725], ["Y", 0.0527, 0.6752, 0.5527], ["Mg", 0.4926, 0.9933, 0.1937], ["Y", 0.282, 0.7913, 0.0497], ["Mg", 0.0496, 0.1379, 0.5564], ["O", 0.9203, 0.8817, 0.8435], ["Y", 0.1139, 0.2726, 0.8584], ["Y", 0.1393, 0.96, 0.3244], ["O", 0.9969, 0.0639, 0.4018], ["Mg", 0.1087, 0.397, 0.261], ["Mg", 0.5932, 0.8861, 0.4711], ["Y", 0.0535, 0.7035, 0.2059], ["Mg", 0.6177, 0.2881, 0.9171], ["Mg", 0.0046, 0.0084, 0.7611], ["O", 0.9059, 0.0799, 0.6363], ["O", 0.3996, 0.4658, 0.4926], ["O", 0.6986, 0.3015, 0.0784], ["O", 0.0061, 0.12, 0.9002], ["Mg", 0.6122, 0.7579, 0.149], ["O", 0.2708, 0.3524, 0.2873], ["O", 0.5287, 0.2394, 0.3327], ["Y", 0.2512, 0.8692, 0.6939], ["Mg", 0.8201, 0.7459, 0.4222], ["O", 0.9073, 0.3419, 0.8484], ["O", 0.274, 0.8989, 0.8944], ["O", 0.8803, 0.6379, 0.8231], ["Mg", 0.8849, 0.9757, 0.4997], ["Mg", 0.6472, 0.1953, 0.2066], ["O", 0.1287, 0.72, 0.7426], ["Mg", 0.3741, 0.3112, 0.8977], ["O", 0.3947, 0.7059, 0.7234], ["O", 0.3618, 0.2285, 0.5553], ["Mg", 0.4306, 0.3748, 0.3491], ["O", 0.154, 0.026, 0.1382], ["O", 0.7517, 0.9044, 0.4093], ["O", 0.9741, 0.8751, 0.224], ["O", 0.0832, 0.7724, 0.0214], ["Y", 0.3212, 0.4792, 0.1123], ["Mg", 0.0183, 0.7455, 0.859], ["O", 0.6351, 0.4279, 0.7982], ["Y", 0.0065, 0.9628, 0.0373], ["O", 0.9235, 0.819, 0.5639], ["O", 0.4935, 0.2103, 0.8225], ["Y", 0.6994, 0.2862, 0.4469], ["O", 0.9517, 0.5294, 0.629], ["Mg", 0.4196, 0.1202, 0.4241], ["Mg", 0.3898, 0.822, 0.3203], ["O", 0.2183, 0.7822, 0.5099], ["Y", 0.2391, 0.571, 0.7952], ["Y", 0.7559, 0.5088, 0.6629], ["O", 0.6332, 0.9082, 0.6448], ["O", 0.4854, 0.7332, 0.4381], ["Mg", 0.0245, 0.4795, 0.0512], ["O", 0.2494, 0.3221, 0.0214], ["Mg", 0.5621, 0.0603, 0.716], ["Mg", 0.5306, 0.8239, 0.7577], ["O", 0.7826, 0.1728, 0.3214], ["Mg", 0.9657, 0.4961, 0.798], ["O", 0.9061, 0.0922, 0.1324], ["Mg", 0.6783, 0.9976, 0.9802], ["O", 0.1406, 0.0224, 0.6545], ["O", 0.7462, 0.8539, 0.0672], ["O", 0.9969, 0.3286, 0.142], ["O", 0.6417, 0.0397, 0.1455], ["Y", 0.3491, 0.6444, 0.5387], ["O", 0.2643, 0.0997, 0.3502], ["O", 0.6323, 0.1904, 0.6174], ["Y", 0.868, 0.2356, 0.0155], ["O", 0.62, 0.4385, 0.541], ["O", 0.268, 0.1813, 0.8316], ["O", 0.4842, 0.4093, 0.0032], ["O", 0.7292, 0.6644, 0.5494], ["Y", 0.7844, 0.8007, 0.6964], ["O", 0.1043, 0.4807, 0.8934], ["O", 0.3944, 0.9991, 0.6881], ["Mg", 0.9479, 0.2024, 0.2924], ["O", 0.1066, 0.2829, 0.6451], ["O", 0.8994, 0.5845, 0.1063], ["Mg", 0.8368, 0.5603, 0.2692], ["O", 0.336, 0.6207, 0.9721], ["O", 0.7301, 0.1452, 0.891], ["O", 0.4041, 0.0997, 0.0933], ["Y", 0.7847, 0.6915, 0.9774], ["O", 0.8302, 0.3362, 0.5857], ["Y", 0.2325, 0.3616, 0.5064], ["Y", 0.5007, 0.339, 0.6563], ["O", 0.147, 0.5376, 0.1685]]}, "run_times": ["r²SCAN and HSE06 on the channel in our DFT code, 2 runs (3 to 12 atoms): 24 to 45 s each on 16 vCPUs (AMD EPYC, Intel Xeon).", "melt, quench and vibrations of the glass with PET-MAD, 6 runs (108 atoms): 1,428 to 1,977 s each on 4 vCPUs (AMD EPYC).", "r²SCAN relaxation of the glass in our DFT code, 6 runs (108 atoms): 84 to 479 s each on 16 vCPUs (AMD EPYC, Intel Xeon).", "levels of the glass in our DFT code, once with HSE06 and twice with dielectric-dependent PBE0, 6 runs (108 atoms): 195 to 563 s each on 16 vCPUs (AMD EPYC, Intel Xeon).", "melt and quench of the film with PET-MAD, 16 runs (147 atoms): 1,345 to 2,905 s each on 4 vCPUs (AMD EPYC, Intel Xeon).", "relaxation of the sheet on the film with PET-MAD and D3, 16 runs (183 atoms): 555 to 850 s each on 4 vCPUs (AMD EPYC).", "r²SCAN+rVV10 relaxation of the stack in our DFT code, 16 runs (183 atoms): 96 to 164 s each on 16 vCPUs (AMD EPYC, Intel Xeon)."]}